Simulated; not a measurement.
{"formula": "NbRh4Pt2", "space_group": "P1", "property": "plasma frequency and Fermi velocity", "method": {"name": "r²SCAN", "program": "The DFT code and BoltzTraP2 26.3.1", "known_error": "In our tests on 28 metals, its plasma frequencies missed the measured ones by 13% in the median and were mostly too high, most of all in the magnets Fe and FeSn, at 1.7 and 2.6 times the measured."}, "notes": ["BoltzTraP2 interpolated the bands from 12172 irreducible k-points. The sums over the Fermi surface are at 300 K, without spin–orbit coupling. The plasma frequency is Drude's, unscreened. All electrons are taken to have one mean free path λ, which isn't calculated. Correlations that make electrons heavier are left out."], "structure": {"cell": {"a": 5.265, "b": 6.507, "c": 7.051, "alpha": 64.94, "beta": 70.92, "gamma": 75.85}, "sites": [["Nb", "1a", 0, 0, 0], ["Nb", "1a", 0.19, 0.7647, 0.5509], ["Rh", "1a", 0.1435, 0.5781, 0.2961], ["Rh", "1a", 0.289, 0.1393, 0.5779], ["Rh", "1a", 0.484, 0.904, 0.123], ["Rh", "1a", 0.6167, 0.4812, 0.4133], ["Rh", "1a", 0.7158, 0.8616, 0.4289], ["Rh", "1a", 0.7749, 0.0567, 0.6861], ["Rh", "1a", 0.8627, 0.4326, 0.7136], ["Rh", "1a", 0.9079, 0.6317, 0.9786], ["Pt", "1a", 0.0524, 0.1908, 0.2651], ["Pt", "1a", 0.3312, 0.3377, 0.832], ["Pt", "1a", 0.4286, 0.7145, 0.867], ["Pt", "1a", 0.5807, 0.2891, 0.1454]], "relaxed_in": "r²SCAN", "starting_structure": "a calculated one from the Alexandria database"}, "values": {"plasma_frequency_eV": 2.48, "rms_fermi_velocity_1e5_m_per_s": 1.72, "resistivity_times_mean_free_path_1e-16_ohm_m2": 15.7, "lowest_plasma_frequency_eV": 2.26, "highest_plasma_frequency_eV": 2.69, "resistivity_times_mean_free_path_along_best_axis_1e-16_ohm_m2": 13.6, "resistivity_times_mean_free_path_along_worst_axis_1e-16_ohm_m2": 18.6}, "ground_state": {"method": "r²SCAN", "program": "dft", "energy_above_hull_meV_per_atom": 71, "magnetic_order": "none"}, "notes_on_the_results": {"notes": ["The plasma frequency is 2.69 eV at 4° from [111], 2.45 at 20° from [11−1] and 2.26 at 13° from [1−10], with a root mean square of 2.48. On their own k-mesh, these sums have 1.16 states per eV and atom at the Fermi level.", "The resistivity times λ is 13.6 × 10⁻¹⁶ Ω m² at 8° from [111], 15.8 at 19° from [10−1] and 18.6 at 15° from [1−10], with a harmonic mean of 15.7."]}, "run_times": {"this_property": ["r²SCAN single point with band energies, 28 runs (14 atoms, 240 k-points): from 46 s (bands at 211 k-points) to 6.5 min (bands at 811 k-points) on 16 vCPUs (Intel Xeon), summing to 74 min.", "BoltzTraP2, band interpolation and Boltzmann transport, 3 runs (14 atoms, 10 bands): from 5 s (211 irreducible k-points) to 15 s (1,522 irreducible k-points) on 4 vCPUs (AMD EPYC), summing to 26 s.", "BoltzTraP2, band interpolation and Boltzmann transport, 2 runs (14 atoms, 10 bands): 39 s (4,052 irreducible k-points) and 6.2 min (12,172 irreducible k-points) on 32 vCPUs.", "Together these used 23 vCPU-hours."]}}